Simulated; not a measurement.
{"formula": "CsNaZrCl6", "space_group": "P-31c", "property": "orbital make-up of the electronic states", "method": {"name": "r²SCAN+rVV10, with Löwdin's projections of the states", "program": "our DFT code", "known_error": "In our tests on 61 crystals, our DFT code and VASP agreed within 0.05 eV on a centre and 1 point on a share nine times in ten, but another choice of orbitals often changes a share by 10 to 60% of itself, and typically moves a centre by 0.1 eV, or by 0.3 for an early metal's d and 0.7 for a metal's p."}, "notes": ["Our DFT code projects the states on free atoms' orbitals, made orthogonal by Löwdin's method, and our own script averages over energy, so counts and shares are approximate.", "A shell's centre is the mean energy of the middle 80% of its filled states, over all its element's atoms, and its marks are the means around their 10% and 90% points. Its count includes its share of the bonds, so a formally empty shell has one too.", "Energies are from the valence-band top, and states are counted down to −17 eV. A shell may have gaps between its marks, so its centre is a mean and needn't be a level. Weight in a distant band can pull a mark far out, and the centre too.", "The shares of the highest filled and the lowest empty state are means over any states that are degenerate with them. Those within 0.3 eV can differ, since a flatter band nearby can outweigh that state.", "The rest of the states lies in shells that aren't named, such as most elements' outer s, or in no orbital, as between the atoms. Most metals' empty p shells aren't projected on, so their neighbours' counts and shares take in part of that weight.", "The empty d shell of Cs isn't projected on, so the other atoms' shares take in part of that weight.", "These states are calculated without spin–orbit coupling, which would split Cs 5p.", "The remaining notes are on the crystal's structure and ground state.", "The gap of a halide in r²SCAN+rVV10 is typically 25 to 35% too narrow, by our tests."], "structure": {"cell": {"a": 6.884, "c": 14.897}, "sites": [["Cs", "2b", 0, 0, 0], ["Na", "2c", "1/3", "2/3", 0.25], ["Zr", "2d", "2/3", "1/3", 0.25], ["Cl", "12i", 0.0301, 0.3864, 0.653]], "relaxed_in": "r²SCAN+rVV10", "starting_structure": "a calculated one from the Alexandria database"}, "values": {"filled_shells": {"Cs 5p": {"electrons_per_atom": 6.0, "centre_eV": -5.61, "lower_mark_eV": -5.6, "upper_mark_eV": -5.3}, "Zr 4d": {"electrons_per_atom": 2.3, "centre_eV": null, "lower_mark_eV": null, "upper_mark_eV": -1.6}, "Cl 3p": {"electrons_per_atom": 5.5, "centre_eV": -1.02, "lower_mark_eV": -2.2, "upper_mark_eV": -0.1}}, "shares_within_0.3_eV_of_the_valence_band_top_percent": {"Cl 3p": 99, "the rest": 1}, "shares_within_0.3_eV_of_the_conduction_band_bottom_percent": {"Zr 4d": 78, "Cl 3p": 17, "the rest": 5}, "shares_of_the_highest_filled_state_percent": {"Cl 3p": 99, "the rest": 1}, "shares_of_the_lowest_empty_state_percent": {"Zr 4d": 78, "Cl 3p": 13, "the rest": 9}}, "ground_state": {"method": "r²SCAN+rVV10", "program": "our DFT code", "energy_above_hull_meV_per_atom": 49, "magnetic_order": "none"}, "notes_on_the_results": {"notes": ["Part of Zr 4d lies far down, among the s bands, which pull its lower mark down to −11.4 eV, and can pull its centre too, which comes out at −2.75 eV, so neither is given as a value.", "The highest energy at which Cs 5p holds most of the states is −5.54 eV, and the next band begins 2.95 eV above that."]}, "run_times": {"this_property": ["Our DFT code, r²SCAN+rVV10 single point with density of states (18 atoms, 75 k-points, 400-point k-mesh for the density of states): 16 s on 16 vCPUs (AMD EPYC)."]}}